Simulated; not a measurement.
{"material": "amorphous SiO₂/largely crystalline HfO₂ with an oxide layer of 75% La and 25% Sm", "family": "dipole layers between amorphous silica and largely crystalline hafnia", "design": {"dopant": "La", "codopant": "Sm", "share": 25}, "added_cations_1e14_per_cm2": {"La": 5.44, "Sm": 1.81}, "method": "Learned potentials made this structure. NEP89 quenched the two films, and PET-MAD relaxed them, and then, with every mass set to 25 u, melted the middle of the stack at 5000 K, held it at 3200 K for 4.5 ps, cooled it to 1400 K in 9 ps and then to 100 K, and relaxed it. r²SCAN in our DFT code at 500 eV (PAW, Γ point, dipole correction) then relaxed it for up to 12 steps, towards 0.12 eV/Å. Atoms tagged 0 stayed where the potentials put them, and those tagged 2 moved as one body. The undoped stacks' and crystalline oxides' values were calculated beforehand in our DFT code, with the same PAW files. A threshold shift is the vacuum step of a blank, which is the same stack with a layer of HfO₂, less this stack's. The learned potential is poor for open 4f shells, so it melted Y in place of Sm, and only the DFT relaxation tells the two apart. There Sm is trivalent, with its 4f electrons held in the core, so their levels are left out of the gap.", "check_against_measurements": "This method missed its check: for six elements, differences between mean shifts were 0.32 V off, where 0.25 was allowed and predicting no change gives 0.44. That supports a large change's direction, and not its size. The other quantities are unchecked. No measured shift was compared for Sm.", "limits": "There is no silicon channel, gate metal or fixed charge, and the layer was put at the interface by hand. The potentials have no explicit long-range electrostatics. PET-MAD's energies favour large dipoles more than r²SCAN's do, so it probably exaggerates differences between layers. The slab's free faces can set its gap. The melt's height is fixed by an assumed volume for each oxide, which the added thickness mostly repeats.", "note": "This is one small glass. Its step scatters from glass to glass by 0.6 to 1.2 V, depending on the layer, so only the mean of many is a prediction. A state's shares are as our DFT code divides it among the atoms, and another division would give other shares.", "caution": "Some of these results are doubtful; see the notes after them.", "zero_of_the_shifts": "The blank only adds HfO₂ to HfO₂, which should shift nothing, yet its vacuum step lies 0.26 ± 0.05 V from that of the stack with no layer, for an unknown cause. So the zero of these shifts is unsure by about that much, and those from the blank were mostly more negative than the measured ones.", "threshold_shift_of_all_cells_V": {"mean": -0.629, "standard_error": 0.072, "cells": 127, "mean_from_the_stack_with_no_layer": -0.373}, "r2SCAN": {"vacuum_step_hafnia_less_silica_eV": -1.717, "slab_gap_eV": 4.158, "highest_filled_state_shares": {"Si": 0.01, "O": 0.95, "Hf": 0.01, "La": 0.03, "Sm": 0.0}, "lowest_empty_state_shares": {"Si": 0.0, "O": 0.4, "Hf": 0.6, "La": 0.0, "Sm": 0.0}, "threshold_shift_V": -0.258, "largest_force_left_eV_per_angstrom": 0.113, "dopants": {"La": {"effective_coordination_number": 5.29, "oxygen_bond_angstrom": 2.426, "share_of_its_oxygens_on_Si": 0.66, "share_of_its_oxygens_on_Hf": 0.48}, "Sm": {"effective_coordination_number": 6.14, "oxygen_bond_angstrom": 2.364, "share_of_its_oxygens_on_Si": 0.67, "share_of_its_oxygens_on_Hf": 0.33}}, "Si_O_Si_bridges": 36, "oxygens_on_one_Si": 24, "O_O_bonds": 0}, "structure_from_the_learned_potentials": {"cell_angstrom": [10.5, 10.5, 30.0], "elements": "Si Si O O O Si O Si Si O O Si O O Si O O O O O O Si O O Si Si Si Si O O O Si O O O O Si O Si O O O O O Si O O O Si O O Si O Si O O Si O O O Si O Si O O O O O Si O Si O O O O Hf O Hf O Hf O O Hf O Hf Hf O O Hf O O O Hf O Hf O Hf O O O Hf O Hf O Hf Hf O Hf O O O O O O O O O O O O Hf O O O O Hf Hf O O Hf O O O Hf Hf Hf O Hf O O Hf O O O La O O La O La O O O O Sm Sm O O La O O La O La", "tags": "01101100010001111011011010111101100111011111110010010011101000001100010021211111222212222112121221111122111221211121212122121212122221222111221111111111111111111111", "positions_angstrom": [[5.265, 9.789, 6.442], [7.408, 5.902, 9.454], [3.828, 7.869, 10.027], [4.364, 3.748, 6.847], [8.408, 5.352, 10.614], [1.857, 5.093, 16.045], [2.082, 4.79, 7.498], [4.171, 7.804, 8.456], [0.012, 1.104, 7.169], [4.714, 1.274, 11.872], [4.382, 6.175, 8.175], [0.307, 8.926, 6.178], [2.952, 1.602, 7.652], [0.798, 2.025, 14.04], [0.032, 7.513, 11.161], [0.014, 5.012, 18.68], [1.208, 6.425, 16.711], [5.263, 8.869, 7.82], [7.41, 2.384, 10.409], [9.544, 0.082, 13.078], [6.665, 4.502, 8.968], [4.13, 10.5, 11.069], [1.794, 2.924, 9.415], [0.81, 10.486, 6.281], [9.916, 1.198, 14.176], [8.231, 9.89, 6.415], [2.998, 7.972, 11.451], [10.405, 6.275, 17.64], [5.922, 5.176, 14.692], [2.72, 1.2, 16.498], [0.596, 0.721, 8.667], [7.994, 7.589, 16.331], [3.385, 10.147, 18.729], [3.448, 6.298, 5.806], [4.139, 8.991, 5.516], [0.398, 5.888, 11.08], [4.78, 2.824, 12.413], [5.23, 3.702, 11.118], [2.056, 1.378, 8.985], [3.466, 9.433, 12.086], [9.56, 8.022, 9.96], [9.865, 7.736, 12.584], [6.589, 7.228, 10.052], [7.412, 4.679, 18.969], [9.889, 4.694, 10.516], [5.249, 0.217, 17.058], [1.498, 8.148, 5.387], [10.365, 4.466, 8.974], [3.828, 0.77, 17.538], [6.758, 9.815, 5.756], [2.825, 8.132, 7.597], [6.191, 3.226, 9.85], [8.307, 6.558, 8.267], [2.994, 7.885, 5.99], [5.484, 9.739, 10.541], [2.986, 0.52, 10.02], [6.5, 8.538, 11.065], [8.932, 0.849, 6.806], [1.467, 8.212, 11.008], [9.318, 9.075, 5.488], [3.603, 5.219, 7.067], [0.397, 2.699, 7.059], [4.455, 2.186, 7.454], [5.073, 0.924, 6.617], [7.81, 9.449, 11.394], [10.119, 3.496, 11.545], [5.297, 2.321, 8.853], [10.45, 8.149, 7.596], [1.056, 3.74, 8.167], [0.197, 7.465, 18.741], [9.045, 8.014, 8.426], [8.076, 9.159, 7.848], [2.104, 5.711, 24.554], [3.18, 5.421, 15.212], [9.1, 5.711, 24.55], [9.008, 8.747, 19.275], [6.344, 7.937, 12.59], [3.857, 6.067, 20.446], [8.212, 7.332, 14.746], [7.337, 0.808, 20.493], [9.093, 2.902, 24.61], [2.099, 0.461, 24.56], [0.351, 1.753, 24.188], [0.355, 0.499, 22.604], [9.048, 3.334, 19.07], [9.106, 9.59, 23.09], [9.105, 0.462, 24.561], [0.35, 3.226, 22.801], [3.852, 7.001, 24.186], [5.886, 2.7, 13.604], [5.535, 7.109, 20.533], [5.602, 8.151, 24.613], [7.308, 6.049, 20.494], [5.597, 0.461, 24.546], [1.978, 8.623, 19.371], [7.36, 0.494, 22.604], [2.103, 4.339, 23.082], [7.297, 10.125, 14.461], [1.981, 4.594, 20.793], [2.237, 1.888, 20.627], [5.76, 3.438, 19.028], [5.553, 9.937, 20.87], [9.097, 4.336, 23.084], [7.338, 5.747, 22.604], [0.215, 6.022, 20.594], [3.967, 0.738, 20.548], [0.528, 2.35, 18.826], [5.595, 4.341, 23.086], [2.104, 2.903, 24.61], [7.548, 7.397, 18.987], [2.102, 8.153, 24.612], [0.352, 9.952, 19.038], [2.166, 9.844, 20.965], [5.575, 1.975, 20.585], [7.356, 8.472, 22.801], [9.175, 4.592, 20.91], [5.597, 5.709, 24.564], [9.075, 9.92, 20.966], [3.84, 0.492, 22.598], [9.171, 1.904, 20.579], [5.603, 9.582, 23.083], [5.594, 2.901, 24.61], [8.723, 8.844, 17.049], [3.853, 8.468, 22.793], [1.947, 7.153, 20.756], [3.847, 1.752, 24.18], [2.31, 3.384, 19.204], [3.849, 3.215, 22.785], [5.668, 4.62, 20.916], [7.351, 7.0, 24.188], [0.355, 8.472, 22.791], [0.356, 5.748, 22.599], [7.344, 3.221, 22.791], [0.402, 0.857, 20.476], [0.355, 7.005, 24.182], [2.104, 9.589, 23.084], [3.856, 5.744, 22.602], [8.319, 8.799, 13.319], [3.501, 7.421, 18.822], [9.119, 3.05, 17.038], [7.348, 1.755, 24.182], [9.107, 8.151, 24.613], [3.96, 2.05, 18.643], [9.15, 7.22, 20.81], [7.651, 0.602, 16.521], [9.928, 0.618, 15.71], [8.664, 2.319, 14.205], [7.524, 1.284, 12.306], [2.208, 3.913, 17.14], [1.295, 4.118, 12.929], [7.499, 10.09, 18.91], [3.454, 3.342, 13.143], [6.378, 7.557, 16.516], [5.964, 3.355, 16.9], [0.725, 2.256, 16.395], [4.56, 3.621, 15.279], [8.965, 6.261, 16.898], [3.98, 4.62, 19.029], [4.97, 7.096, 14.291], [0.649, 4.41, 15.196], [3.329, 6.847, 12.531], [5.574, 8.538, 18.561], [7.383, 2.125, 18.868], [7.934, 4.281, 15.432]]}, "structure_after_r2SCAN": {"cell_angstrom": [10.5, 10.5, 30.0], "elements": "Si Si O O O Si O Si Si O O Si O O Si O O O O O O Si O O Si Si Si Si O O O Si O O O O Si O Si O O O O O Si O O O Si O O Si O Si O O Si O O O Si O Si O O O O O Si O Si O O O O Hf O Hf O Hf O O Hf O Hf Hf O O Hf O O O Hf O Hf O Hf O O O Hf O Hf O Hf Hf O Hf O O O O O O O O O O O O Hf O O O O Hf Hf O O Hf O O O Hf Hf Hf O Hf O O Hf O O O La O O La O La O O O O Sm Sm O O La O O La O La", "tags": "01101100010001111011011010111101100111011111110010010011101000001100010021211111222212222112121221111122111221211121212122121212122221222111221111111111111111111111", "positions_angstrom": [[5.265, 9.789, 6.442], [7.391, 5.912, 9.443], [3.825, 7.849, 10.018], [4.364, 3.748, 6.847], [8.379, 5.362, 10.617], [1.964, 5.37, 15.933], [2.082, 4.79, 7.498], [4.171, 7.804, 8.456], [0.012, 1.104, 7.169], [4.726, 1.238, 11.886], [4.382, 6.175, 8.175], [0.307, 8.926, 6.178], [2.952, 1.602, 7.652], [0.895, 2.157, 13.918], [0.03, 7.546, 11.146], [0.17, 5.378, 18.602], [1.271, 6.716, 16.522], [5.263, 8.869, 7.82], [7.585, 2.306, 10.157], [9.634, 0.205, 13.004], [6.665, 4.502, 8.968], [4.131, 10.493, 11.057], [1.8, 2.928, 9.416], [0.81, 10.486, 6.281], [10.034, 1.312, 14.11], [8.231, 9.89, 6.415], [2.987, 7.967, 11.423], [10.529, 6.616, 17.536], [6.013, 5.253, 14.523], [3.077, 1.687, 16.276], [0.596, 0.721, 8.667], [8.034, 7.816, 16.271], [3.472, 10.541, 18.576], [3.448, 6.298, 5.806], [4.139, 8.991, 5.516], [0.362, 5.915, 11.059], [4.884, 2.768, 12.434], [5.506, 3.588, 11.172], [2.056, 1.378, 8.985], [3.486, 9.406, 12.074], [9.539, 8.039, 9.962], [9.883, 7.809, 12.57], [6.607, 7.27, 10.03], [7.559, 5.062, 18.888], [9.859, 4.709, 10.5], [5.434, 0.566, 17.018], [1.498, 8.148, 5.387], [10.365, 4.466, 8.974], [4.014, 1.154, 17.445], [6.758, 9.815, 5.756], [2.825, 8.132, 7.597], [6.306, 3.162, 9.784], [8.307, 6.558, 8.267], [2.994, 7.885, 5.99], [5.458, 9.746, 10.466], [2.974, 0.528, 10.034], [6.538, 8.625, 10.994], [8.932, 0.849, 6.806], [1.466, 8.231, 10.967], [9.318, 9.075, 5.488], [3.603, 5.219, 7.067], [0.397, 2.699, 7.059], [4.455, 2.186, 7.454], [5.073, 0.924, 6.617], [7.824, 9.582, 11.325], [10.086, 3.527, 11.548], [5.297, 2.321, 8.853], [10.45, 8.149, 7.596], [1.056, 3.74, 8.167], [0.338, 7.844, 18.581], [9.045, 8.014, 8.426], [8.076, 9.159, 7.848], [2.248, 6.136, 24.456], [3.326, 5.646, 15.156], [9.243, 6.136, 24.453], [9.139, 9.132, 19.162], [6.405, 8.047, 12.526], [3.987, 6.475, 20.342], [8.211, 7.481, 14.694], [7.471, 1.19, 20.395], [9.236, 3.326, 24.512], [2.242, 0.885, 24.462], [0.494, 2.177, 24.09], [0.498, 0.924, 22.507], [9.184, 3.702, 18.995], [9.25, 10.015, 22.993], [9.248, 0.887, 24.464], [0.494, 3.65, 22.704], [3.995, 7.426, 24.089], [5.943, 2.616, 13.656], [5.666, 7.503, 20.427], [5.745, 8.575, 24.516], [7.449, 6.436, 20.396], [5.741, 0.885, 24.449], [2.104, 9.013, 19.259], [7.503, 0.918, 22.506], [2.246, 4.763, 22.985], [7.404, 10.271, 14.394], [2.118, 5.01, 20.72], [2.391, 2.293, 20.568], [5.911, 3.823, 18.954], [5.689, 10.337, 20.769], [9.241, 4.761, 22.987], [7.481, 6.172, 22.506], [0.356, 6.423, 20.496], [4.099, 1.128, 20.447], [0.669, 2.713, 18.786], [5.738, 4.765, 22.989], [2.248, 3.328, 24.513], [7.682, 7.776, 18.908], [2.245, 8.578, 24.514], [0.476, 10.34, 18.928], [2.306, 10.244, 20.856], [5.691, 2.374, 20.51], [7.5, 8.896, 22.704], [9.313, 5.003, 20.827], [5.741, 6.133, 24.467], [9.217, 10.312, 20.867], [3.983, 0.916, 22.501], [9.312, 2.297, 20.515], [5.746, 10.007, 22.985], [5.738, 3.326, 24.513], [8.725, 9.126, 16.919], [3.996, 8.892, 22.696], [2.069, 7.57, 20.658], [3.99, 2.176, 24.082], [2.436, 3.781, 19.147], [3.992, 3.64, 22.688], [5.817, 5.032, 20.832], [7.495, 7.425, 24.09], [0.498, 8.896, 22.694], [0.5, 6.173, 22.502], [7.488, 3.646, 22.694], [0.539, 1.248, 20.377], [0.498, 7.429, 24.084], [2.247, 10.014, 22.987], [4.0, 6.169, 22.505], [8.346, 8.933, 13.243], [3.624, 7.809, 18.72], [9.256, 3.361, 16.977], [7.491, 2.179, 24.085], [9.25, 8.576, 24.516], [4.097, 2.422, 18.554], [9.314, 7.635, 20.701], [7.772, 0.912, 16.344], [10.1, 0.751, 15.645], [8.769, 2.423, 14.214], [7.708, 1.48, 12.196], [2.301, 4.272, 17.102], [1.427, 4.209, 12.767], [7.652, 10.476, 18.812], [3.564, 3.416, 13.059], [6.428, 7.696, 16.491], [6.145, 3.67, 16.855], [0.84, 2.519, 16.298], [4.566, 3.665, 15.298], [9.066, 6.551, 16.846], [4.112, 4.994, 18.962], [5.02, 7.162, 14.194], [0.836, 4.61, 15.042], [3.282, 6.813, 12.481], [5.717, 8.906, 18.442], [7.518, 2.518, 18.831], [7.996, 4.571, 15.355]]}, "notes_on_the_results": {"known_limit": "Where our DFT code holds a lanthanide's 4f shell in the core, it uses pslibrary's PAW files with an added f projector. That projector was set by agreement with VASP, so a repeat in VASP isn't wholly independent. "}, "run_times": ["melt and quench of 2 cells with the learned potential PET-MAD, 64 runs (164 atoms): 2,258 to 6,462 s each on 4 vCPUs (AMD EPYC, Intel Xeon).", "r²SCAN relaxation in our DFT code, 128 runs (164 atoms): 135 to 974 s each on 16 vCPUs (AMD EPYC, Intel Xeon).", "HSE06 single point in our DFT code, 4 runs (164 atoms): 419 to 680 s each on 16 vCPUs (AMD EPYC, Intel Xeon)."]}